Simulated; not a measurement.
{"formula": "TmFe4Al8", "space_group": "I4/mmm", "property": "orbital make-up of the electronic states", "method": {"name": "r²SCAN, with Löwdin's projections of the states", "program": "our DFT code", "known_error": "In our tests on 61 crystals, our DFT code and VASP agreed within 0.05 eV on a centre and 1 point on a share nine times in ten, but another choice of orbitals often changes a share by 10 to 60% of itself, and typically moves a centre by 0.1 eV, or by 0.3 for an early metal's d and 0.7 for a metal's p."}, "notes": ["Our DFT code projects the states on free atoms' orbitals, made orthogonal by Löwdin's method, and our own script averages over energy, so counts and shares are approximate.", "A shell's centre is the mean energy of the middle 80% of its filled states, over all its element's atoms, and its marks are the means around their 10% and 90% points. Its count includes its share of the bonds, so a formally empty shell has one too.", "Energies are from the Fermi level, and states are counted down to −12 eV, or −17 for Tm 5d and Al 3p. A shell may have gaps between its marks, so its centre is a mean and needn't be a level. Weight in a distant band can pull a mark far out, and the centre too.", "Densities of states are of both spins, and are converged to about 5%, except beside narrow peaks and in dips. Those at the Fermi level are averaged over about 0.1 eV, so beside a steep edge they take in its tail.", "The rest of the states lies in shells that aren't named, such as most elements' outer s, or in no orbital, as between the atoms. Most metals' empty p shells aren't projected on, so their neighbours' counts and shares take in part of that weight.", "The d shell of Tm is wide enough to take in part of the neighbours' states, so its weight in the filled states and at the Fermi level can be too high.", "The remaining notes are on the crystal's structure and ground state.", "Tm is calculated as trivalent, with its 4f electrons held in the core, so their moment and levels are left out. Its PAW file is pslibrary's, regenerated with an added f projector that was set by agreement with VASP.", "r²SCAN can give a metal moments that are too large, or that the real one lacks, and can choose the wrong order."], "caution": "The crystal's structure or ground state is in some doubt; see the notes after the results.", "values": {"filled_shells": {"Tm 5d": {"electrons_per_atom": 2.4, "centre_eV": -2.63, "lower_mark_eV": -6.3, "upper_mark_eV": -0.5}, "Fe 3d": {"electrons_per_atom": 6.9, "centre_eV": -2.28, "lower_mark_eV": -4.2, "upper_mark_eV": -0.7}, "Al 3p": {"electrons_per_atom": 2.3, "centre_eV": -3.86, "lower_mark_eV": -8.0, "upper_mark_eV": -1.0}}, "states_at_the_fermi_level_per_eV_per_atom": 0.46, "mean_states_per_eV_per_atom_in_ranges_from_the_fermi_level": {"−1.5 to 0 eV": 0.61, "−0.3 to 0 eV": 0.48, "0 to 0.3 eV": 0.48, "0 to 1.5 eV": 0.44}, "shares_at_the_fermi_level_percent": {"Fe 3d": 57, "Al 3p": 24, "Tm 5d": 8, "the rest": 10}, "states_at_the_fermi_level_per_eV_per_atom_of_its_element": {"Tm 5d": 0.49, "Fe 3d": 0.86, "Al 3p": 0.18}}, "structure": {"cell": {"a": 8.676, "c": 4.988}, "sites": [["Tm", "2a", 0, 0, 0], ["Fe", "8f", 0.25, 0.25, 0.25], ["Al", "8i", 0.3406, 0, 0], ["Al", "8j", 0.2788, 0.5, 0]], "relaxed_in": "r²SCAN", "starting_structure": "a calculated one from the Materials Project"}, "ground_state": {"method": "r²SCAN", "program": "our DFT code", "energy_above_hull_meV_per_atom": 0, "magnetic_order_without_4f_moments": "ferromagnetic", "kind_of_order_is_decided_in_this_method": false}, "notes_on_the_results": {"notes": ["Within 1.5 eV of the Fermi level the density of states, per eV and atom and averaged over about 0.1 eV, is highest (0.82) at −1.40 eV. Within 1.5 eV of the Fermi level it is lowest (0.35) at +0.55 eV.", "The remaining notes are on the crystal's structure and ground state.", "The magnetic order is undecided, since the lowest states are too close to rank with confidence."]}, "run_times": {"this_property": ["Our DFT code, r²SCAN single point with density of states (13 atoms, 8×8×8 k-mesh, 15×15×15 k-mesh for the density of states, spin-polarised): 43 s on 16 vCPUs (AMD EPYC)."]}}